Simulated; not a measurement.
{"property": "hyperfine couplings of a paramagnetic defect, as ESR and ENDOR would see them", "host": "α-quartz SiO₂", "formula": "SiO2", "defect": "Ga on a site of Si next to an interstitial H", "symbol": "Ga_Si–H_i", "charge": -1, "spin_S": "1/2", "method": "Every coupling is calculated by DFT, and not measured, in the plane-wave PAW program VASP 6.6.1 (a patched build), with the tensors as in Szász, Hornos, Marsman and Gali (Phys. Rev. B 88, 075202). Each is under its method's name: the screened hybrid HSE06; DD-PBE0, an unscreened hybrid with a share of 1/ε∞ = 0.417 of exact exchange (with ε∞ from r²SCAN in our DFT code); the meta-GGA r²SCAN; or the GGA PBEsol. With less exact exchange a trapped carrier tends to spread further. The cell has 144 sites, on r²SCAN's lattice from our DFT code, with the Γ point alone, a cutoff of 405 eV and the PAW files Ga_d_GW, H, O and Si_GW. The starting structure and the spin came from an earlier search over sites, shapes and spins, in r²SCAN and HSE06 in our DFT code. HSE06 relaxed it at that spin, aiming at forces under 0.05 eV/Å. Each method was then made self-consistent at that one structure and spin, from HSE06's orbitals. The contact term includes VASP's perturbative term for the core's polarisation at O, which VASP finds with a GGA's potential in every method. It leaves out the frozen core's polarisation at Ga and Si. The calculation is scalar-relativistic, with no spin–orbit coupling, and so has no g shift and no orbital term. It has no vibrations either. Nuclear spins, moments and abundances are from EasySpin's table, after Stone (IAEA INDC(NDS)-0658 and 0650).", "lab_check": "For nuclei other than transition-metal guests' own, the method passed its check against 73 measured couplings of 45 centres: HSE06's median error in a coupling's size was 7%, with 65 within 30%. DD-PBE0's was 7%, r²SCAN's 10% and PBEsol's 19%. HSE06's median error in 16 measured quadrupole couplings' sizes was 8%, and 58 of 71 centres had the point group of their source's model. Signs weren't checked, and many of the measured values were read from abstracts or from others' tables. Another 8 measured centres have no finished calculation.", "known_error": "In tests in HSE06 on a few centres, the largest coupling of the atom with the most spin changed by up to 7% in a cell twice as large (5 centres, in SiC, AlN, Si₃N₄ and HfO₂), by up to 3% with a higher cutoff and finer grids (9 centres), and by under 1% when relaxed further (10). In the first two of those tests, weaker couplings changed by up to 11% and 6%. All of those were at the Γ point. For five more centres in smaller cells of InGaZnO₄, In₂O₃ and ZnO, three of them at a mean-value point, the higher cutoff and finer grids changed none by over 4%. In narrower gaps the spin reaches further, and the errors are larger: for Se⁺ in Si, in PBEsol, 512 sites on a mesh changed the nearest Si's coupling by about 20%, and a weaker one by over a factor of two. Each PAW file was tested on a few small radicals or free ions, against all-electron X2C in PySCF in the same functional, with the coupling's operator by our own code. Each isotope below has VASP's error in a for the worst test with s-like spin, and for the worst with pure p or d spin, whose a comes from polarisation alone, where there was such a test. Those errors are percentages of the all-electron HSE06 value, and a positive one lies on the side away from zero. With p or d spin, much of r²SCAN's and PBEsol's difference from HSE06 in a is this error in the core's treatment, so b and the atoms' spins compare the functionals more fairly. The field gradients weren't tested in that way. Quadrupole couplings of B, Zn, Ga, Ge and In may be somewhat off. Searching 61 defects again, with three times the random moves, found a lower state at 7 of their 183 stable charges (4%).", "definitions": "Couplings are for H = S·A·I, with the state's whole spin S, and include the sign of the isotope's magnetic moment. The isotropic part a is the contact term. The axial part b is half of the dipolar principal value of largest size, so an axial tensor has a + 2b along its axis and a − b across it. At g = 2, 28.0 MHz splits a line by 1 mT. Vzz is the electric field gradient's principal value of largest size, and η is |Vxx − Vyy|/|Vzz|. In the methods other than HSE06, b and Vzz are from the principal values whose axes lie nearest to HSE06's. An atom's spin is the net spin, in electrons, of all the space that is nearer to it than to any other atom, so a vacancy's is shared among its neighbours. The parts by angular momentum are those within its PAW sphere, which misses much of a diffuse orbital and can take in some of a neighbour's. Places are in Å from the defect's middle. They and the axes are in the Cartesian frame of the primitive cell below. A small v is a vacancy.", "notes": ["In the search this charge was never the lowest, at any Fermi level in the gap, so it would be seen only out of equilibrium, as after light or irradiation."], "structure_in_HSE06": {"in_words": "One Ga lies between the sites, with 3 O at 1.82 to 1.93 Å. One H lies between the sites, with 1 O at 0.98 Å. A 4-fold site of Si is empty, 1.11 Å from the Ga and 1.46 Å from the H. Those two atoms are 2.51 Å apart.", "atoms_as_element_x_y_z_spin": ["Ga 0.29 1.02 0.57 0.56", "H -0.44 -1.14 -0.48 0.00", "O -0.03 -1.14 -1.38 0.00", "O -0.86 -0.47 0.97 0.08", "O -0.14 1.71 -1.06 0.07", "O 1.97 0.28 0.40 0.08"]}, "spin_on_all_atoms_by_element": {"HSE06": {"Ga": 0.56, "H": 0.0, "O": 0.42, "Si": 0.02}, "DD-PBE0": {"Ga": 0.57, "H": 0.0, "O": 0.41, "Si": 0.01}, "r²SCAN": {"Ga": 0.55, "H": 0.0, "O": 0.43, "Si": 0.02}, "PBEsol": {"Ga": 0.51, "H": 0.0, "O": 0.45, "Si": 0.03}}, "isotopes": {"⁶⁹Ga": {"I": "3/2", "γ/2π_MHz/T": 10.248, "Q_barn": 0.171, "natural_abundance_percent": 60.108, "tests_on_radicals": {"with s-like spin": {"all_electron_a_in_HSE06_MHz": 1783, "VASP's_error_percent": {"HSE06": -1, "r²SCAN": -3, "PBEsol": 0}}, "with pure p spin": {"all_electron_a_in_HSE06_MHz": -310, "VASP's_error_percent": {"HSE06": 22, "r²SCAN": 31, "PBEsol": 5}}, "VASP's_error_in_b_in_HSE06_percent": -2}}, "¹H": {"I": "1/2", "γ/2π_MHz/T": 42.577, "natural_abundance_percent": 99.9885, "tests_on_radicals": {"with s-like spin": {"all_electron_a_in_HSE06_MHz": 1440, "VASP's_error_percent": {"HSE06": 0, "r²SCAN": 1, "PBEsol": 0}}}}, "¹⁷O": {"I": "5/2", "γ/2π_MHz/T": -5.774, "Q_barn": -0.0256, "natural_abundance_percent": 0.038, "tests_on_radicals": {"with s-like spin": {"all_electron_a_in_HSE06_MHz": -275, "VASP's_error_percent": {"HSE06": 3, "r²SCAN": 15, "PBEsol": 6}}, "with pure p spin": {"all_electron_a_in_HSE06_MHz": -58.8, "VASP's_error_percent": {"HSE06": 5, "r²SCAN": 69, "PBEsol": 19}}, "VASP's_error_in_b_in_HSE06_percent": 2}}, "²⁹Si": {"I": "1/2", "γ/2π_MHz/T": -8.465, "natural_abundance_percent": 4.6832, "tests_on_radicals": {"with s-like spin": {"all_electron_a_in_HSE06_MHz": -416, "VASP's_error_percent": {"HSE06": 1, "r²SCAN": -5, "PBEsol": 2}}, "with pure p spin": {"all_electron_a_in_HSE06_MHz": -145, "VASP's_error_percent": {"HSE06": 3, "r²SCAN": -15, "PBEsol": 8}}, "VASP's_error_in_b_in_HSE06_percent": -1}}}, "about_the_shells": "No symmetry was imposed on the runs. The approximate point group has those of the crystal's operations that keep the nearby atoms within 0.07 Å (0.2 Å in a flexible network, if its bonds match), and the main spins and their couplings within 15%, in HSE06 or on a mesh if one was run. Spins and tensors are averaged over it, since the supercell and its k-point often have less symmetry than the defect. Where they split like nuclei by more than that, the group found is too low. A shell is the nuclei of one element that lie about as far from the defect's middle and whose principal values match within about 5% of the largest, by symmetry or by chance. Its values are their mean, and its place, neighbours and axis are those of one of them. Only the defect's own atoms, those with the most spin and the most strongly coupled are given, and none that lies nearly as close to the defect's image in the next cell. The values are for one frozen structure, whose spin can be gathered on fewer atoms than ESR finds. A real centre that hops or tunnels between like distortions shows their average, and one on another of the host's sites may differ.", "approximate_point_group": "C1", "shells": [{"nucleus": "⁶⁹Ga", "count": 1, "role": "the defect's own and the one with the most spin in HSE06", "place_Å": "0.29 1.02 0.57", "neighbours": "3 O at 1.82 to 1.93 Å", "spin_on_each_atom": {"HSE06": 0.557, "DD-PBE0": 0.575, "r²SCAN": 0.552, "PBEsol": 0.511}, "spin_in_its_sphere_in_HSE06": {"s": 0.224, "p": 0.147, "d": 0.003}, "isotropic_a_MHz": {"HSE06": 4435, "DD-PBE0": 4509, "r²SCAN": 4452, "PBEsol": 4169}, "axial_b_MHz": {"HSE06": 92.5, "DD-PBE0": 97.6, "r²SCAN": 92.0, "PBEsol": 81.5}, "principal_values_in_HSE06_MHz": [4620, 4343, 4342], "axis_of_b_in_HSE06": "-0.11 0.64 0.76", "quadrupole_coupling_eQVzz/h_MHz": {"HSE06": 20.1, "DD-PBE0": 20.7, "r²SCAN": 19.6, "PBEsol": 20.5}, "η_in_HSE06": 0.51}, {"nucleus": "¹H", "count": 1, "role": "the defect's own", "place_Å": "-0.44 -1.14 -0.48", "from_the_nearest_atom_with_the_most_spin_Å": 2.51, "neighbours": "1 O at 0.98 Å", "spin_on_each_atom": {"HSE06": 0.002, "DD-PBE0": 0.002, "r²SCAN": 0.003, "PBEsol": 0.004}, "isotropic_a_MHz": {"HSE06": 0.04, "DD-PBE0": -0.06, "r²SCAN": 0.17, "PBEsol": 0.25}, "axial_b_MHz": {"HSE06": 1.8, "DD-PBE0": 1.84, "r²SCAN": 1.78, "PBEsol": 1.7}, "principal_values_in_HSE06_MHz": [3.65, -2.72, -0.82], "axis_of_b_in_HSE06": "0.02 0.71 0.71"}, {"nucleus": "¹⁷O", "count": 1, "place_Å": "-0.14 1.71 -1.06", "from_the_nearest_atom_with_the_most_spin_Å": 1.82, "neighbours": "1 Si at 1.57 Å and 1 Ga at 1.82 Å", "spin_on_each_atom": {"HSE06": 0.072, "DD-PBE0": 0.069, "r²SCAN": 0.073, "PBEsol": 0.077}, "spin_in_its_sphere_in_HSE06": {"s": 0.011, "p": 0.048}, "isotropic_a_MHz": {"HSE06": -93.7, "DD-PBE0": -93.2, "r²SCAN": -95.4, "PBEsol": -94.3}, "core's_part_of_a_in_HSE06_MHz": 6.71, "axial_b_MHz": {"HSE06": -10.3, "DD-PBE0": -10.0, "r²SCAN": -10.7, "PBEsol": -10.5}, "principal_values_in_HSE06_MHz": [-114, -83.8, -83.2], "axis_of_b_in_HSE06": "-0.03 0.08 1.00", "quadrupole_coupling_eQVzz/h_MHz": {"HSE06": -4.82, "DD-PBE0": -4.84, "r²SCAN": -4.57, "PBEsol": -4.7}, "η_in_HSE06": 0.27}, {"nucleus": "¹⁷O", "count": 1, "place_Å": "-0.86 -0.47 0.97", "from_the_nearest_atom_with_the_most_spin_Å": 1.93, "neighbours": "1 Si at 1.59 Å, 1 H at 1.66 Å and 1 Ga at 1.93 Å", "spin_on_each_atom": {"HSE06": 0.082, "DD-PBE0": 0.08, "r²SCAN": 0.083, "PBEsol": 0.085}, "spin_in_its_sphere_in_HSE06": {"s": 0.008, "p": 0.058}, "isotropic_a_MHz": {"HSE06": -75.0, "DD-PBE0": -75.5, "r²SCAN": -77.3, "PBEsol": -75.3}, "core's_part_of_a_in_HSE06_MHz": 9.06, "axial_b_MHz": {"HSE06": -12.6, "DD-PBE0": -12.6, "r²SCAN": -12.9, "PBEsol": -12.4}, "principal_values_in_HSE06_MHz": [-100, -62.7, -62.0], "axis_of_b_in_HSE06": "0.39 0.91 0.14", "quadrupole_coupling_eQVzz/h_MHz": {"HSE06": 3.49, "DD-PBE0": 3.49, "r²SCAN": 3.36, "PBEsol": 3.44}, "η_in_HSE06": 0.96}, {"nucleus": "¹⁷O", "count": 1, "place_Å": "-0.36 2.97 2.60", "from_the_nearest_atom_with_the_most_spin_Å": 2.89, "neighbours": "2 Si at 1.60 Å", "spin_on_each_atom": {"HSE06": 0.093, "DD-PBE0": 0.096, "r²SCAN": 0.092, "PBEsol": 0.09}, "spin_in_its_sphere_in_HSE06": {"s": 0.008, "p": 0.034}, "isotropic_a_MHz": {"HSE06": -76.9, "DD-PBE0": -79.0, "r²SCAN": -80.2, "PBEsol": -75.1}, "core's_part_of_a_in_HSE06_MHz": 4.81, "axial_b_MHz": {"HSE06": -7.66, "DD-PBE0": -7.89, "r²SCAN": -8.22, "PBEsol": -7.22}, "principal_values_in_HSE06_MHz": [-92.2, -69.4, -69.1], "axis_of_b_in_HSE06": "-0.22 0.69 0.69", "quadrupole_coupling_eQVzz/h_MHz": {"HSE06": -5.78, "DD-PBE0": -5.89, "r²SCAN": -5.54, "PBEsol": -5.43}, "η_in_HSE06": 0.1}, {"nucleus": "¹⁷O", "count": 1, "place_Å": "1.97 0.28 0.40", "from_the_nearest_atom_with_the_most_spin_Å": 1.84, "neighbours": "1 Si at 1.58 Å and 1 Ga at 1.84 Å", "spin_on_each_atom": {"HSE06": 0.081, "DD-PBE0": 0.077, "r²SCAN": 0.083, "PBEsol": 0.087}, "spin_in_its_sphere_in_HSE06": {"s": 0.007, "p": 0.06}, "isotropic_a_MHz": {"HSE06": -62.9, "DD-PBE0": -63.2, "r²SCAN": -65.5, "PBEsol": -63.0}, "core's_part_of_a_in_HSE06_MHz": 9.71, "axial_b_MHz": {"HSE06": -13.1, "DD-PBE0": -12.7, "r²SCAN": -13.5, "PBEsol": -13.2}, "principal_values_in_HSE06_MHz": [-89.0, -50.1, -49.4], "axis_of_b_in_HSE06": "0.69 -0.56 -0.47", "quadrupole_coupling_eQVzz/h_MHz": {"HSE06": -3.6, "DD-PBE0": -3.61, "r²SCAN": -3.42, "PBEsol": -3.55}, "η_in_HSE06": 0.87}, {"nucleus": "¹⁷O", "count": 1, "place_Å": "1.63 3.94 1.16", "from_the_nearest_atom_with_the_most_spin_Å": 3.27, "neighbours": "2 Si at 1.61 to 1.62 Å", "spin_on_each_atom": {"HSE06": 0.024, "DD-PBE0": 0.024, "r²SCAN": 0.023, "PBEsol": 0.024}, "spin_in_its_sphere_in_HSE06": {"s": 0.002, "p": 0.006}, "isotropic_a_MHz": {"HSE06": -15.0, "DD-PBE0": -14.5, "r²SCAN": -16.2, "PBEsol": -16.7}, "core's_part_of_a_in_HSE06_MHz": 0.81, "axial_b_MHz": {"HSE06": -1.58, "DD-PBE0": -1.62, "r²SCAN": -1.74, "PBEsol": -1.42}, "principal_values_in_HSE06_MHz": [-18.2, -13.5, -13.4], "axis_of_b_in_HSE06": "0.42 0.89 0.16", "quadrupole_coupling_eQVzz/h_MHz": {"HSE06": -5.37, "DD-PBE0": -5.46, "r²SCAN": -5.14, "PBEsol": -5.09}, "η_in_HSE06": 0.2}, {"nucleus": "²⁹Si", "count": 1, "place_Å": "-1.32 2.16 -1.99", "from_the_nearest_atom_with_the_most_spin_Å": 3.23, "neighbours": "4 O at 1.57 to 1.63 Å", "spin_on_each_atom": {"HSE06": 0.006, "DD-PBE0": 0.005, "r²SCAN": 0.006, "PBEsol": 0.008}, "spin_in_its_sphere_in_HSE06": {"s": 0.002, "p": 0.003, "d": 0.002}, "isotropic_a_MHz": {"HSE06": -15.4, "DD-PBE0": -12.7, "r²SCAN": -15.7, "PBEsol": -20.0}, "axial_b_MHz": {"HSE06": -1.38, "DD-PBE0": -1.3, "r²SCAN": -1.39, "PBEsol": -1.45}, "principal_values_in_HSE06_MHz": [-18.2, -14.2, -13.8], "axis_of_b_in_HSE06": "0.86 -0.50 0.12"}], "agreement_between_methods": {"about": "Each is against HSE06. The overlap is 1 − Σ|s − s′|/Σ(|s| + |s′|) over all atoms, and is 1 where their spins are the same. The counts and the mean are over the shells above that have a principal value of 5 MHz or more in HSE06, and the mean is of the changes' sizes, in the principal value whose axis lies nearest to that of HSE06's largest.", "DD-PBE0": {"overlap_of_the_atoms'_spins": 0.98, "shells_with_the_same_sign_of_a": "7 of 7", "same_strongest_shell": true, "mean_change_in_the_largest_principal_value_percent": 4}, "r²SCAN": {"overlap_of_the_atoms'_spins": 0.99, "shells_with_the_same_sign_of_a": "7 of 7", "same_strongest_shell": true, "mean_change_in_the_largest_principal_value_percent": 3}, "PBEsol": {"overlap_of_the_atoms'_spins": 0.95, "shells_with_the_same_sign_of_a": "7 of 7", "same_strongest_shell": true, "mean_change_in_the_largest_principal_value_percent": 6}}, "host_crystal": {"space_group": "P3_221", "primitive_cell_Å": ["4.9192 0.0000 0.0000", "-2.4596 4.2602 0.0000", "0.0000 0.0000 5.4160"], "supercell_matrix": [[-2, 1, 0], [-2, -3, 0], [2, 1, 2]], "nearest_image_Å": 13}, "run_times": ["a rough start in PBEsol or PBEsol+U, an HSE06 relaxation, and the couplings in HSE06 and then in the three other methods, in VASP (145 atoms): 2,777 s on 16 vCPUs (Intel Xeon)."]}